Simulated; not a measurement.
{"material": "amorphous Ti₅₁Ta₂₄Te₂₅ oxide", "nominal_atomic_percent": {"O": 67.95, "Ta": 7.69, "Te": 8.01, "Ti": 16.35}, "how_its_cells_were_made": "The learned potential PET-MAD-S 1.6 cooled 6 melts of about 102 atoms (starting temperature 3000 to 4100 K) at 66 to 90 K/ps, with its pressure corrected to DFT's, to 45% of their starting temperature, and then to 300 K in a few ps. VASP, in r²SCAN+rVV10 without spin, then relaxed each glass's atoms and volume at 0 K. Springs kept the hot anions from pairing. So fast a quench leaves more disorder than a real glass has, and the composition may really crystallise or unmix.", "cell": "Number 3 of 6. One cell's values scatter about the glass's.", "atoms_in_the_cell": {"O": 70, "Ta": 8, "Te": 8, "Ti": 17}, "structure": {"method": "A learned potential's quench, last relaxed in r²SCAN+rVV10 by our DFT code.", "cubic_cell_side_angstrom": 10.933, "positions_angstrom": {"O": [[8.73, 2.16, 1.19], [7.74, 5.61, 8.01], [2.78, 5.6, 9.5], [4.89, 0.67, 4.41], [8.87, 10.42, 2.19], [0.1, 7.53, 6.53], [9.46, 6.14, 3.43], [3.79, 3.02, 9.51], [1.82, 2.91, 3.73], [5.2, 9.75, 2.15], [4.27, 0.53, 0.53], [1.77, 1.54, 8.44], [3.59, 8.12, 9.99], [9.27, 9.42, 10.57], [0.52, 5.22, 5.2], [2.42, 7.37, 7.52], [7.71, 2.6, 6.92], [0.37, 5.4, 8.19], [0.42, 7.55, 2.75], [9.71, 3.42, 10.04], [2.24, 6.86, 0.72], [9.2, 3.67, 4.96], [6.96, 10.84, 0.09], [1.71, 7.56, 4.93], [9.9, 8.93, 4.49], [8.63, 0.02, 6.05], [0.61, 10.23, 6.94], [6.39, 1.29, 2.22], [1.68, 9.96, 9.34], [8.66, 1.28, 4.02], [4.74, 7.97, 4.21], [4.92, 3.56, 7.1], [9.02, 6.37, 5.73], [7.99, 8.45, 6.94], [6.79, 6.6, 3.75], [2.79, 0.56, 2.89], [1.86, 2.18, 1.07], [10.81, 0.53, 0.36], [2.23, 4.03, 7.12], [0.4, 0.38, 3.14], [7.01, 3.67, 9.15], [7.32, 8.16, 1.39], [8.4, 5.28, 0.24], [6.0, 10.2, 6.18], [4.87, 7.17, 1.46], [10.03, 2.0, 7.56], [6.65, 5.13, 5.71], [5.79, 9.21, 8.62], [0.47, 4.67, 0.48], [8.09, 4.17, 2.5], [4.52, 0.97, 7.67], [4.78, 5.09, 3.61], [0.11, 1.92, 5.22], [4.29, 2.64, 2.49], [5.4, 6.57, 9.44], [3.43, 5.72, 5.66], [3.36, 4.43, 0.82], [2.45, 10.25, 5.13], [1.85, 9.59, 1.12], [3.56, 9.37, 7.1], [6.53, 3.15, 4.16], [7.93, 7.33, 9.85], [0.39, 7.51, 10.02], [5.63, 4.85, 0.12], [8.58, 1.04, 9.57], [2.04, 5.36, 2.93], [10.7, 3.64, 2.52], [2.92, 1.63, 5.92], [5.3, 7.14, 6.86], [7.18, 9.31, 3.92]], "Ta": [[3.28, 2.55, 7.7], [4.14, 6.29, 0.04], [5.14, 6.4, 5.13], [4.16, 0.0, 6.1], [8.08, 5.16, 4.17], [1.73, 5.8, 6.58], [1.01, 5.72, 9.91], [8.93, 0.24, 0.48]], "Te": [[0.42, 0.25, 8.56], [4.62, 3.34, 4.22], [7.26, 10.11, 7.53], [8.9, 7.75, 0.48], [2.25, 7.21, 2.75], [9.18, 7.0, 7.5], [4.68, 3.13, 0.24], [5.35, 9.95, 0.19]], "Ti": [[6.16, 8.18, 2.92], [8.69, 10.23, 4.07], [0.14, 3.61, 4.35], [9.49, 3.92, 0.9], [1.65, 0.97, 4.37], [7.68, 2.28, 2.86], [9.19, 1.83, 5.89], [8.72, 2.58, 8.81], [7.08, 5.57, 9.83], [4.66, 0.63, 2.61], [10.58, 7.28, 4.55], [1.33, 0.42, 1.56], [1.67, 3.76, 1.89], [1.86, 8.63, 10.55], [6.64, 4.02, 7.27], [1.79, 8.84, 6.37], [4.49, 8.0, 8.22]]}}, "density": {"method": "The volume that VASP's r²SCAN+rVV10 gave after the learned potential's quench.", "known_error": "It was 4% from the measured density (root mean square) in 45 oxide glasses and dense films.", "g_per_cm3": 5.59}, "thermal_conductivity": {"method": "Calculated by the harmonic theory of Allen and Feldman, in r²SCAN+rVV10 without spin, by our plane-wave PAW DFT code. That relaxed the cell's atoms again at its volume, to 0.003 eV/Å, and found its force constants by perturbation theory, at 500 eV and Γ. They were interpolated to 4×4×4 wavevectors, with the long-ranged forces of the Born charges. A mode's diffusivity sums its couplings to the others by the heat flux, and we gave that sum's delta function a Gaussian's standard deviation of 1.1 meV, which is four spacings of the lower half of the modes. The modes have Bose–Einstein statistics, and the structure is frozen at every temperature. Anharmonicity, the long free paths of sound waves, any electrons' heat and a film's interfaces are left out.", "known_error": "It usually reads low, and it failed its check on films. For about 55 bulk oxide glasses at room temperature, it gave a median 0.8 of the measured value, and 0.65 to 1.1 for eight in ten. About a quarter of those were measured as diffusivities, which we multiplied by our own heat capacities. For 19 oxide and nitride films the median was 0.8 too, but that range was 0.5 to 1.6, and it predicted the changes between one laboratory's films no better than assuming none. In–Zn and In–Ga–Zn oxides read 0.45 to 0.75, and no oxide of Hf or Zr could be checked. Other temperatures are nearly unchecked, and the cold values can be much lower still, as Si₃N₄'s was at 100 K.", "at_300_k_w_per_m_k": 0.855, "along_x_y_and_z_at_300_k_w_per_m_k": [0.844, 0.883, 0.839], "by_temperature_w_per_m_k": {"100 K": 0.396, "150 K": 0.569, "200 K": 0.696, "250 K": 0.788, "300 K": 0.855, "400 K": 0.941, "500 K": 0.989, "600 K": 1.02}}, "dielectric_response": {"method": "Perturbation theory in r²SCAN+rVV10 by our DFT code, on a shifted 2×2×2 mesh, with the ions' part from the harmonic modes at Γ. One soft mode can dominate that part in a cell.", "known_error": "These weren't themselves checked against measurements. In 356 oxide cells both constants were a median 2% above those of a method in VASP, whose static constant erred by about 25% against measured oxides. That one was 1.6 to 1.8 times too high for five of nine films with much La or Zr, and only 0.4 to 0.6 of the four highest measured constants, those of Nb₂O₅, SrTa₂O₆, LaLuO₃ and a bismuth borate.", "electronic_dielectric_constant": 5.2, "static_dielectric_constant": 33.6, "mean_born_charges_e": {"O": -2.57, "Ta": 6.48, "Te": 4.7, "Ti": 5.33}}, "run_times": ["r²SCAN+rVV10 relaxation, perturbation theory with a field and Allen–Feldman sums in our DFT code (103 atoms): 655 s on 16 vCPUs (AMD EPYC)."]}